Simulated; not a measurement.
{"series": "S in place of As at the dislocations of AlAs", "what_changes": "the dislocation", "about": "These values are gathered from the members' own records, and the series may have further members that aren't given here. A pair of members is compared in the methods that have both. The methods disagree on it if two put it in opposite orders, each by more than any stated margin, and it's otherwise too close to tell if one is within that margin. Signs are counted likewise. A percentage is null where the mean size is within the margin. Agreement between methods doesn't show that they're right.", "quantities": [{"quantity": "the binding energy at the best place found, with the Fermi level at mid-gap unless a note says otherwise, in eV (positive for attraction)", "methods_and_checks": ["Plane-wave PAW DFT, on periodic arrays of dislocations 1 to 4 nm apart. r²SCAN relaxed the structures, and the other methods are single points. This kind of calculation missed its small check against measurements. In Si, r²SCAN binds neutral O 44% and neutral B 90% more strongly than measured, and neutral Au 53% more weakly, though measurements average over sites. A weaker check of sites, mostly against images of nitride alloys, passed with 9 of 10: in eight cases in GaN, AlN and diamond (four from one experiment) r²SCAN puts the solute on the observed side of the core, as its size alone would, and in GaN it picks the dislocation that gathers more Al, but not the one that gathers more Mg. Binding energies in other hosts, and the charge levels, are unchecked."], "members": [{"member": "90° Shockley partial (Al core; double period)", "note": "Its charge is +1 at the core and +1 in the perfect crystal. Its record lists doubts.", "dielectric-dependent r²SCAN hybrid": 0.7}, {"member": "90° Shockley partial (As core; double period)", "note": "Its charge is −1 at the core and +1 in the perfect crystal. Its record lists doubts."}, {"member": "30° Shockley partial (Al core)", "note": "Its charge is +1 at the core and +1 in the perfect crystal. Its record lists doubts.", "r²SCAN": 0.53, "HSE06": 0.54, "dielectric-dependent r²SCAN hybrid": 0.55}, {"member": "30° Shockley partial (As core)", "note": "Its charge is −1 at the core and +1 in the perfect crystal. Its record lists doubts.", "r²SCAN": 1.24, "HSE06": 0.95, "dielectric-dependent r²SCAN hybrid": 1.18}, {"member": "perfect 60° dislocation (Al core)", "note": "Its charge is 0 at the core and +1 in the perfect crystal.", "r²SCAN": 0.48, "HSE06": 0.36, "dielectric-dependent r²SCAN hybrid": 0.44}, {"member": "perfect 60° dislocation (As core)", "note": "Its charge is +1 at the core and +1 in the perfect crystal. Its record lists doubts.", "r²SCAN": 0.78, "HSE06": 0.74, "dielectric-dependent r²SCAN hybrid": 0.82}]}]}